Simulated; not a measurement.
{"formula": "C12H12Eu2O16", "space_group": "P-1", "property": "magnetic ground state among collinear orders", "method": {"name": "r²SCAN+rVV10", "program": "dft", "known_error": "On compounds whose moments are Eu's in our tests, it told rightly whether a magnet has a net moment or is an antiferromagnet in 40 of 65, gave a net moment to 25 of the 51 antiferromagnets, and gave moments to all 6 that have no magnetic order. Its competing phases and elements may have used one too. Put on one zero, their energies agreed within 0.13 meV per atom in nine of ten, but about one magnetic run in fifty ended in another state."}, "notes": ["The formula unit of a net moment is EuH₆C₆O₈.", "The moments are spins alone, and a site's is that within a sphere whose radius is about 0.4 of its atom's shortest bond.", "r²SCAN puts Eu's filled 4f levels too high, which narrows the gap of a compound of divalent Eu or closes it, and its volume can be 5% too small. It also binds trivalent Eu too weakly, by about 0.6 eV for each Eu atom beyond its usual error, in our test against measurement.", "Beside the open 4f shell of trivalent Ce, Eu or Yb, the gap in r²SCAN+rVV10 usually opens at the 4f levels, and was 4 to 8 times too narrow in our tests on five oxides."], "caution": "Some of these results are doubtful; see the notes after them.", "values": {"magnetic_order": "ferromagnetic", "kind_of_order_is_decided_in_this_method": false, "net_moment_μB_per_formula_unit": 6.0, "magnetisation_T": 0.33, "site_moments_μB": {"Eu": 5.98}, "list_of_orders": [{"order": "spins opposed in none of the Eu–Eu pairs at 4.16 Å, all at 5.89 Å, none at 5.94 Å and all at 6.43 Å", "energy_meV_per_magnetic_atom": 0.0}, {"order": "parallel spins", "energy_meV_per_magnetic_atom": 0}, {"order": "spins opposed in none of the Eu–Eu pairs at 4.16 Å, none at 5.89 Å, none at 5.94 Å and all at 6.43 Å", "energy_meV_per_magnetic_atom": 0.0}, {"order": "spins opposed in none of the Eu–Eu pairs at 4.16 Å, all at 5.89 Å, none at 5.94 Å and none at 6.43 Å", "energy_meV_per_magnetic_atom": 0.1}, {"order": "spins opposed in all of the Eu–Eu pairs at 4.16 Å, all at 5.89 Å, all at 5.94 Å and all at 6.43 Å", "energy_meV_per_magnetic_atom": 0.7}]}, "structure": {"cell": {"a": 5.94, "b": 8.694, "c": 9.442, "alpha": 64, "beta": 78.25, "gamma": 86.85}, "sites": [["Eu", "2i", 0.0534, 0.251, 0.1603], ["H", "2i", 0.1404, 0.3224, 0.643], ["H", "2i", 0.164, 0.8597, 0.0468], ["H", "2i", 0.2844, 0.9408, 0.5265], ["H", "2i", 0.3462, 0.7391, 0.0108], ["H", "2i", 0.3163, 0.7872, 0.3153], ["H", "2i", 0.4112, 0.9357, 0.662], ["C", "2i", 0.2589, 0.3697, 0.3364], ["C", "2i", 0.2483, 0.9164, 0.27], ["C", "2i", 0.297, 0.4015, 0.5811], ["C", "2i", 0.3142, 0.4132, 0.8345], ["C", "2i", 0.384, 0.4364, 0.4211], ["C", "2i", 0.4118, 0.4646, 0.6603], ["O", "2i", 0.0738, 0.2822, 0.4081], ["O", "2i", 0.119, 0.959, 0.1701], ["O", "2i", 0.1575, 0.4977, 0.8769], ["O", "2i", 0.1996, 0.7893, 0.9876], ["O", "2i", 0.2739, 0.8979, 0.6425], ["O", "2i", 0.3027, 0.0202, 0.32], ["O", "2i", 0.3469, 0.4052, 0.1904], ["O", "2i", 0.3707, 0.2726, 0.9366]], "relaxed_in": "r²SCAN+rVV10", "starting_structure": "a measured one from the Crystallography Open Database"}, "ground_state": {"method": "r²SCAN+rVV10", "program": "dft", "energy_above_hull_meV_per_atom": 105}, "notes_on_the_results": {"notes": ["By their coarse meshes of k-points, the list's energies can be several meV off.", "The lowest orders that were compared lie within 1 meV per magnetic atom of each other, so in this method the crystal would order only below about 10 K, if at all, unless other pairs of spins couple more strongly.", "Its Eu has a moment of about 6 μB, which marks it as trivalent, or nearly so. The real trivalent ion has no moment in its ground state, since its orbital moment, which is left out here, cancels its spin. r²SCAN+rVV10 also puts its one empty majority-spin 4f level at or just above the Fermi level, which closes any real gap or makes it far too narrow.", "The magnetic order is undecided, since the lowest states are too close to rank with confidence. One of them has opposed spins and no net moment, and the values are for another.", "This is the lowest state found from 16 collinear starts. The list's distances and energies, per Eu, are from rougher runs with fewer k-points, on the structure relaxed from parallel spins. With the full k-points, and relaxed only where that promised a gain, the best other state lies within 0.1 meV per Eu of it. In the rougher runs, an opposed order at +0.8 meV per Eu has a gap in r²SCAN+rVV10 that is 0.08 eV wider than parallel spins'. The list leaves out further states, from +0.3 up."]}}